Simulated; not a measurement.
{"formula": "FeCl6", "space_group": "P-1", "property": "magnetic ground state among collinear orders", "method": {"name": "r²SCAN+U+rVV10 (U = 2.5 eV on Fe)", "program": "dft", "known_error": "On oxides and halides with a U in our tests, it told rightly whether a magnet has a net moment or is an antiferromagnet in 158 of 184, missed measured ordered moments by 0.3 μB on average, and gave an order to 10 of 11 that really have none. Its competing phases and elements may have used any of our builds. Put on one zero, their energies agreed within 0.13 meV per atom in nine of ten, but about one magnetic run in fifty ended in another state."}, "notes": ["The moments are spins alone, and a site's is that within a sphere whose radius is about 0.4 of its atom's shortest bond.", "A label such as Cl1 counts that element's sites, in the structure's order.", "DFT overbinds the Cl₃⁻ ion. In our test of the free ion, Cl⁻ and Cl₂ bind by 1.07 eV in CCSD(T), but by 1.50 in r²SCAN and 1.29 in HSE06. So a crystal that holds it can seem more stable than it is, by about that difference for each ion. In our tests on three salts of Br₃⁻ and I₃⁻, which are measured from the solid halogens, r²SCAN and HSE06 differed by under 0.1 eV, against 0.6 to 0.7 for those of F₃⁻.", "In our tests on five chlorides and bromides, the gap in r²SCAN with a U was up to 1.5 eV too narrow."], "caution": "Some of these results are doubtful; see the notes after them.", "values": {"magnetic_order": "antiferromagnetic", "kind_of_order_is_decided_in_this_method": true, "net_moment_μB_per_formula_unit": 0.0, "site_moments_μB": {"Fe": [4.01, -4.01], "Cl1": [0.16, -0.16], "Cl2": [0.06, -0.06], "Cl3": [0.17, -0.17]}, "list_of_orders": [{"order": "the ground state's order (spins opposed in none of the Fe–Fe pairs at 3.52 Å, all at 6.52 Å and all at 7.92 Å)", "energy_meV_per_magnetic_atom": -9.7}, {"order": "spins opposed in all of the Fe–Fe pairs at 3.52 Å, none at 6.52 Å and none at 7.92 Å", "energy_meV_per_magnetic_atom": -6.5}, {"order": "parallel spins", "energy_meV_per_magnetic_atom": 0}, {"order": "spins opposed in none of the Fe–Fe pairs at 3.52 Å, all at 6.52 Å and half at 7.92 Å", "energy_meV_per_magnetic_atom": 3.9}]}, "structure": {"cell": {"a": 3.516, "b": 6.52, "c": 7.922, "alpha": 87.21, "beta": 77.89, "gamma": 75.05}, "sites": [["Fe", "1a", 0, 0, 0], ["Cl", "2i", 0.0709, 0.3763, 0.5858], ["Cl", "2i", 0.1446, 0.0026, 0.698], ["Cl", "2i", 0.3684, 0.2628, 0.0104]], "relaxed_in": "r²SCAN+U+rVV10 (U = 2.5 eV on Fe)", "starting_structure": "a calculated one, made by putting other elements into a structure from the Materials Project or the Crystallography Open Database and relaxing it with the learned potential PET-OMat"}, "ground_state": {"method": "r²SCAN+U+rVV10", "program": "dft", "energy_above_hull_meV_per_atom": 91}, "notes_on_the_results": {"notes": ["By their coarse meshes of k-points, the list's energies can be several meV off.", "The crystal's relaxation began in space group C2/c with 14 atoms in the primitive cell, and didn't keep that symmetry.", "Spins are parallel out to 3.52 Å, and opposed in all of the Fe–Fe pairs at 6.52 Å and in all at 6.56 Å. The spins form alternating (0 1 −1) layers, 4.9 Å apart.", "This is the lowest state found from 32 collinear starts. The list's distances and energies, per Fe, are from rougher runs with fewer k-points, on one structure close to the final one. With the two compared states relaxed and with the full k-points, this state lies 9.4 meV per Fe below parallel spins. The list leaves out further states.", "By our own fit to the orders' energies, the couplings compete. So a non-collinear order, which this search leaves out, may be lower.", "The electrons with a U may settle in several states, and this is the lowest that a search found in this cell."]}}